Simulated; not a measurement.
{"film": "amorphous In–Ga–Zn oxide (In:Ga:Zn = 1:1:4)", "defect": "an oxygen vacancy", "method": "Plane-wave PAW DFT in VASP 6.6.1, with the potentials In_d, Ga_d_GW, Zn, O and H, at 450 eV, in a periodic amorphous cell of about 72 metal atoms, made self-consistent at the one k-point (¼, ¼, ¼). Each run begins with a rough one in PBEsol, which in a charged cell gives a BRMIX warning, as it starts from neutral atoms. Every run is a single point at a structure that r²SCAN relaxed in our DFT code, in a cell that a learned potential had quenched. A defect's structure is a minimum from a search about one site. It needn't be the lowest there, nor its charge the stable one. The cell has one defect for about 100 O, and a uniform background cancels any charge. Its O are matched to the perfect film's by the least movement, which also names any vacant site, and a distance from the defect is from the nearest of that site and its H. The O K edge is the absorption of X-rays by one O's 1s electron, in the dipole approximation, as the mean of three polarisations. The cell is made self-consistent, without spin, with a whole 1s electron or half of one taken from that O and from the cell, in the meta-GGA r²SCAN or LAK. With that density held, the empty levels are found at four special k-points. A line's energy is its level, plus the cost in total energy of the whole hole in the same functional, plus one constant for each method, which puts crystalline ZnO's highest peak at 537.6 eV, the median of seven published spectra, which span 1.1 eV. Lines are Gaussians, 1 eV wide at half height, and there are no vibrations or excitations of a second electron. Everything is for 528 to 548 eV. The edge is where the cross-section first reaches 0.25 Mb, the mean energy is weighted by it, and a peak is a maximum that stands out by 3% of the highest. An initial-state shift is the depth of r²SCAN's 1s level with no hole, less the mean in the perfect cell. For that, the levels of the half of the atoms that lie furthest from the defect are aligned with the perfect cell's. The O is the hydroxyl's, or at a vacancy the one within 4 Å whose level the vacancy changes most, up or down. It's compared with the O at the same site of the perfect film. A film's spectrum would be the mean over all its O. The initial-state shifts aren't corrected for the charged defect's periodic images or background. In, Ga and Zn count as bonded to O within 2.65, 2.35 and 2.5 Å, and to H within 2.45, 2.2 and 2.25, and H to O within 1.3.", "film's_making": "The film is modelled by 6 cubic, periodic and stoichiometric cells of 156 atoms, with no surface and no hydrogen of their own. A learned potential cooled each from a melt, at 10 K/ps from 1,900 to 700 K, at no pressure. 2 more of this film's cells were dropped for beginning to crystallise. r²SCAN relaxed the cells to zero pressure, though a cube keeps a shear stress of about 1 GPa, and aged them: it put a vacancy (neutral, and +2) or a proton at each O, or a hydride beside each metal atom, relaxed, undid that and relaxed again, and kept any form that was over 0.04 eV lower with no O–O or metal–metal bond. A wider search can still find lower ones. A sputtered or ALD film isn't made so, and its structure may differ.", "known_errors": "At three sites in r²SCAN with a whole hole, a 3×3×3 mesh in place of the four k-points changed the cross-section by 1% on average, and moved the edge and peaks by at most 0.1 eV, though a faint peak can come or go. No larger cell was tried, and no second code has repeated a spectrum.", "lab_check": "Six measured peaks of crystalline β-Ga₂O₃, In₂O₃ and Mg(OH)₂ were compared with our nearest ones. On the scale that we had fixed beforehand, from the highest peaks of ZnO and MgO, r²SCAN's with a whole hole were 1.0 eV off on average, or 30% of the peaks' spacing, which misses our bar of 15%. That matched different peaks of MgO, so after seeing the spectra we set the scale here on ZnO alone. On it the miss is 0.5 eV (15%) with a whole hole in either functional, which is no fresh test. Half a hole does as well on the oxides, but gives no separate first peak in the hydroxide. The heights weren't checked, and we found no measured spectrum of a film like these or of a defect.", "series": "O K edges: oxygen vacancies in amorphous In–Ga–Zn oxide (In:Ga:Zn = 1:1:4)", "cell": {"name": "cell 3, site 145", "atoms_with_no_defect": "In12 Ga12 Zn48 O84", "side_Å": 12.46, "film's_density_g/cm³": 5.7}, "charge": "+2", "metals_about_the_vacant_site_in_the_perfect_film": "Ga2Zn", "atoms_within_4_Å_of_the_defect_or_described_below,_by_their_numbers_in_this_cell,_xyz_in_Å": "the vacant site: 0.00 0.00 0.00; O 143: -0.45 1.91 -1.23; Zn 69: -1.41 0.50 -2.14; O 116: 0.18 -2.51 -0.94; Ga 12: 1.32 -2.62 0.47; O 86: 2.64 -1.40 0.43; O 133: -0.49 2.50 1.65; Ga 18: 1.31 2.24 1.66; Zn 63: 0.91 -1.60 -2.47; In 10: 1.60 2.06 -1.74; O 112: 1.68 0.69 2.59; O 77: 0.26 -2.44 2.03; Ga 17: -1.29 2.95 0.04; O 106: 2.11 -0.01 -2.56; O 117: 2.29 2.51 0.18; O 74: -3.10 -0.28 -1.46; Zn 48: 0.90 -0.98 3.23; O 140: -0.52 -0.56 -3.47; Zn 55: -1.68 -2.75 1.61; Zn 68: 3.41 -0.64 -1.13; O 90: -3.02 -1.31 1.77; Zn 27: 3.22 -0.45 1.99", "about_this_form": ["The film doesn't go back once this defect is undone, so its changes include a lasting rearrangement."], "O": "atom 116", "is": "the most changed O within 4 Å", "neighbours_(and_how_many_O_each_metal_has)": "Ga at 1.82 Å (4 O), Zn at 1.92 Å (4 O), In at 2.15 Å (4 O)", "from_the_defect_Å": 2.68, "in_the_perfect_film": "Ga at 1.84 Å (4 O), Zn at 1.94 Å (4 O), Zn at 2.00 Å (4 O), In at 2.41 Å (5 O)", "moved_from_there_Å": 0.24, "initial-state_shift_in_r²SCAN_eV": 0.15, "of_which_the_change_from_the_perfect_film_eV": -0.33, "absorption_in_the_perfect_film": {"cross-section_in_Mb_at_every_0.5_eV_from_528_eV": {"r²SCAN, whole hole": "0.00 0.00 0.00 0.00 0.00 0.00 0.01 0.04 0.13 0.33 0.59 0.74 0.76 0.82 0.97 1.04 1.03 1.06 1.05 0.95 0.89 0.81 0.69 0.54 0.44 0.37 0.35 0.39 0.41 0.40 0.40 0.42 0.43 0.41 0.37 0.35 0.36 0.35 0.33 0.31 0.31", "r²SCAN, half a hole": "0.00 0.00 0.00 0.00 0.00 0.01 0.03 0.07 0.17 0.33 0.53 0.68 0.74 0.77 0.84 0.95 1.10 1.19 1.17 1.20 1.20 1.12 0.96 0.77 0.61 0.51 0.50 0.51 0.49 0.48 0.51 0.52 0.50 0.46 0.44 0.44 0.44 0.41 0.38 0.36 0.36", "LAK, whole hole": "0.00 0.00 0.00 0.00 0.00 0.00 0.01 0.05 0.16 0.38 0.61 0.71 0.72 0.80 0.94 1.00 0.98 1.03 1.00 0.90 0.85 0.79 0.68 0.54 0.43 0.36 0.35 0.38 0.39 0.39 0.39 0.40 0.41 0.39 0.36 0.35 0.36 0.35 0.33 0.31 0.31"}, "peaks_in_eV_(and_Mb)": {"r²SCAN, whole hole": "536.7 (1.07), 543.9 (0.43)", "r²SCAN, half a hole": "537.7 (1.21), 543.3 (0.52)", "LAK, whole hole": "536.6 (1.04), 543.8 (0.41)"}, "edge_eV": {"r²SCAN, whole hole": 532.32, "r²SCAN, half a hole": 532.27, "LAK, whole hole": 532.23}, "mean_energy_eV": {"r²SCAN, whole hole": 538.64, "r²SCAN, half a hole": 538.95, "LAK, whole hole": 538.63}}, "absorption_with_the_defect": {"cross-section_in_Mb_at_every_0.5_eV_from_528_eV": {"r²SCAN, whole hole": "0.00 0.00 0.00 0.00 0.00 0.00 0.02 0.08 0.24 0.47 0.65 0.72 0.80 0.88 1.00 1.07 0.94 0.89 0.91 0.88 0.82 0.74 0.61 0.49 0.43 0.38 0.32 0.31 0.32 0.33 0.36 0.39 0.40 0.38 0.38 0.41 0.43 0.44 0.41 0.36 0.35", "r²SCAN, half a hole": "0.00 0.00 0.00 0.00 0.00 0.02 0.06 0.13 0.26 0.41 0.53 0.64 0.74 0.79 0.94 1.08 1.08 1.00 1.03 1.14 1.14 1.04 0.87 0.76 0.66 0.50 0.42 0.40 0.39 0.40 0.45 0.46 0.44 0.44 0.47 0.48 0.52 0.51 0.44 0.42 0.41", "LAK, whole hole": "0.00 0.00 0.00 0.00 0.00 0.00 0.03 0.10 0.28 0.51 0.67 0.73 0.79 0.86 0.95 1.02 0.92 0.89 0.89 0.83 0.77 0.70 0.58 0.47 0.43 0.38 0.33 0.31 0.32 0.34 0.35 0.38 0.39 0.37 0.37 0.40 0.42 0.43 0.39 0.34 0.34"}, "peaks_in_eV_(and_Mb)": {"r²SCAN, whole hole": "535.4 (1.08), 546.5 (0.44)", "r²SCAN, half a hole": "535.7 (1.10), 537.7 (1.16), 546.2 (0.52)", "LAK, whole hole": "535.4 (1.02), 546.4 (0.43)"}, "edge_eV": {"r²SCAN, whole hole": 532.03, "r²SCAN, half a hole": 531.96, "LAK, whole hole": 531.94}, "mean_energy_eV": {"r²SCAN, whole hole": 538.61, "r²SCAN, half a hole": 538.92, "LAK, whole hole": 538.55}}, "change_from_the_perfect_film_eV": {"edge": {"r²SCAN, whole hole": -0.29, "r²SCAN, half a hole": -0.31, "LAK, whole hole": -0.3}, "mean energy": {"r²SCAN, whole hole": -0.03, "r²SCAN, half a hole": -0.03, "LAK, whole hole": -0.07}}, "run_times": ["r²SCAN ground state, with core levels and field gradients, in VASP, 2 runs (155 to 156 atoms): 394 to 456 s each on 16 vCPUs (AMD EPYC).", "r²SCAN single point with a core hole, and its absorption at that density, in VASP, 2 runs (155 to 156 atoms): 1,406 to 1,652 s each on 16 vCPUs (AMD EPYC, Intel Xeon).", "r²SCAN single point with half a core hole, and its absorption at that density, in VASP, 2 runs (155 to 156 atoms): 1,476 to 2,591 s each on 16 vCPUs (AMD EPYC, Intel Xeon).", "LAK single point with a core hole, and its absorption at that density, in VASP, 2 runs (155 to 156 atoms): 1,678 to 1,972 s each on 16 vCPUs (Intel Xeon).", "LAK ground state, with core levels and field gradients, in VASP, 2 runs (155 to 156 atoms): 704 to 1,006 s each on 16 vCPUs (AMD EPYC)."]}